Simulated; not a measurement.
{"formula": "ZnGa4As4S", "space_group": "R3m", "property": "point defect", "of": {"defect": "Zn vacancy"}, "method": {"name": "r²SCAN supercell at one k-point, searched from several starting structures in PBEsol, corrected for its size, and set against HSE06's band edges", "program": "VASP 6.6.1, with our DFT code for the band edges and the permittivity, and pydefect 0.10.1 for the correction"}, "notes": ["Charges from +4 to −2 were calculated, in a supercell of 70 atoms whose images lie 10.5 Å apart. There, at one mean-value k-point, away from Γ, VASP relaxed 22 defect structures with PBEsol, and then, with r²SCAN, the best at each charge that the defect held. A relaxation stops, often at its first step in the second functional, once it is predicted to gain under 4 meV more in the first or 8 meV in the second, and that gain is counted. One that runs out of steps may have up to 50 meV left. The size correction (after Kumagai and Oba) uses a static permittivity of 12.3 to 12.8 by axis.", "At a charge of 0 or above, the vacancy's holes can bond the anions around it in many ways. So further starting structures brought those anions together, or moved one towards the empty site. The most promising new structures, if any, were also relaxed in r²SCAN, and count where it finds them clearly lower. A still lower one isn't ruled out."], "caution": "Some of these results are doubtful; see the notes after them.", "structure": {"cell": {"a": 3.977, "c": 48.6}, "sites": [["Zn", "3a", 0, 0, 0], ["Ga", "3a", 0, 0, 0.1994], ["Ga", "3a", 0, 0, 0.3978], ["Ga", "3a", 0, 0, 0.6003], ["Ga", "3a", 0, 0, 0.7985], ["As", "3a", 0, 0, 0.1486], ["As", "3a", 0, 0, 0.5496], ["As", "3a", 0, 0, 0.7477], ["As", "3a", 0, 0, 0.9505], ["S", "3a", 0, 0, 0.3501]], "relaxed_in": "r²SCAN", "starting_structure": "a calculated one, made by putting other elements into a structure from the Materials Project or the Crystallography Open Database and relaxing it with the learned potential PET-OMat"}, "values": {"host_band_gap_eV": 1.42, "stable_charges": [0, -1, -2], "transition_levels": [{"charges": "0/-1", "above_valence_band_eV": 0.04, "below_conduction_band_eV": 1.39, "kind": "shallow acceptor"}, {"charges": "-1/-2", "above_valence_band_eV": 0.15, "below_conduction_band_eV": 1.27, "kind": "shallow acceptor"}], "formation_energy_with_fermi_level_at_valence_band_top_eV": {"0": 1.63, "-1": 1.66, "-2": 1.81}, "formation_energy_with_fermi_level_in_mid_gap_eV": 0.39, "growth_for_these_energies": {"favours_the_defect": "most", "chemical_potentials_from_elements_at_0_K_eV": {"Zn": -1.14}, "in_equilibrium_with": ["the phases into which the crystal would decompose, in its place", "elemental As", "solid GaAs from the Materials Project", "solid ZnS from the Materials Project", "solid ZnGa₂S₄ from the Materials Project"]}, "opposite_growth": {"chemical_potentials_from_elements_at_0_K_eV": {"Zn": 0.0}, "in_equilibrium_with": ["the phases into which the crystal would decompose, in its place", "elemental Zn"], "adds_to_formation_energy_eV": 1.14}}, "ground_state": {"method": "r²SCAN", "program": "our DFT code", "energy_above_hull_meV_per_atom": 22, "magnetic_order": "none"}, "notes_on_the_results": {"notes": ["Aligned by the mean electrostatic potential, HSE06's valence-band top lies 0.16 eV below r²SCAN's, and its conduction-band bottom 0.24 eV above r²SCAN's, whose gap is 1.02 eV with the supercell's settings. Unless it is said below, a deep level stays put while those edges move, so its depth changes by that edge's shift.", "The level (0/−1) is shallow: no deeper state of its hole was found by a search that began in PBEsol, and a hydrogen-like model with a calculated band mass of 0.43 free-electron masses binds it by roughly 0.037 eV. The level (−1/−2) is shallow: no deeper state of its hole was found by a search that began in PBEsol, and a hydrogen-like model with a calculated band mass of 0.43 free-electron masses binds it by roughly 0.15 eV.", "At a charge of −2, its nearest As (at first 2.41 Å away) moves about 0.25 Å inwards, and its 3 nearest S (at first 2.44 Å away) move about 0.1 Å outwards.", "These energies put the crystal 22 meV per atom above its competing phases of other formulas, which is within the functional's error, so it is taken as level with them, which narrows the chemical potentials' range or fixes them.", "With the Fermi level at the valence-band top, the formation energy is 4.25 eV at a charge of +4, 3.60 eV at +3, 3.33 eV at +2 and 4.04 eV at +1. By these runs those charges are never stable, and in a larger cell the defect may not keep them.", "With the Fermi level less than 0.52 eV below the conduction-band bottom its energy is below zero, so it would form until it had pushed the Fermi level back.", "The remaining notes are on the crystal's structure and ground state.", "At its size, the gap in r²SCAN is typically 20 to 40% too narrow, by our tests, and can be under half the real one."], "on_the_method": {"known_error": "This sort of defect wasn't checked systematically, but donors' levels deeper than 0.1 eV were 0.4 eV from measured ones on average, and anion vacancies' 0.6 eV; formation energies were 0.5 eV off for Schottky and Frenkel pairs, nearly all in halides, and a like calculation of neutral oxygen vacancies was 0.8 eV off."}}, "run_times": {"this_property": ["Our DFT code, r²SCAN single point (10 atoms, 49 k-points): 7 s on 4 vCPUs (Intel Xeon 6975P-C).", "Our DFT code, HSE06 single point with band energies (10 atoms, 100 k-points, bands at 2 k-points): 1.9 min on 16 vCPUs (AMD EPYC).", "Our DFT code, r²SCAN single point with band energies (10 atoms, 100 k-points, bands at 4 k-points): 11 s on 4 vCPUs (AMD EPYC).", "Our DFT code, r²SCAN DFPT Γ-point phonons, permittivity and Born charges with their ground state (10 atoms, 121 k-points, 484-point k-mesh for the density and further k-points of its own for the field's response): 3.0 min on 16 vCPUs (AMD EPYC).", "pydefect, finite-size charge corrections, 24 runs: 2 to 3 s each on 4 vCPUs (Intel Xeon), summing to 59 s.", "Its runs, timed or not, include those on the perfect crystal, and any on an element, but not those behind its hull of competing phases."]}}